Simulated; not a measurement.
{"formula": "ZnSiF6", "space_group": "R-3", "property": "Bader charges", "method": {"name": "r²SCAN, with Bader's analysis of the density", "program": "our DFT code", "known_error": "In our tests on over 100 crystals, our DFT code's and VASP's mean charges of an element differed by 0.01 e in the median, and by about 0.3 e at most, in perchlorates, where our DFT code's match a calculation with all the electrons."}, "notes": ["A Bader charge is not an oxidation state: in a salt it's usually smaller, and in an alloy it also counts how the atoms share the space.", "Our own script averages the atoms' charges, and gives any maximum of the density on a bond between two like atoms of a non-metal or metalloid to those atoms.", "The remaining notes are on the crystal's structure and ground state.", "The gap of a halide in r²SCAN is typically 25 to 35% too narrow, by our tests."], "values": {"mean_charges_e": {"Zn": 1.59, "Si": 3.42, "F": -0.84}, "mean_basin_volumes_Å3": {"Zn": 8.4, "Si": 2.3, "F": 12.9}}, "structure": {"cell": {"a": 4.873, "c": 12.89}, "sites": [["Zn", "3a", 0, 0, 0], ["Si", "3b", 0, 0, 0.5], ["F", "18f", 0.0342, 0.4015, 0.2424]], "relaxed_in": "r²SCAN", "starting_structure": "a calculated one, made by putting other elements into a structure from the Materials Project or the Crystallography Open Database and relaxing it with the learned potential PET-OMat"}, "ground_state": {"method": "r²SCAN", "program": "our DFT code", "energy_above_hull_meV_per_atom": 0, "magnetic_order": "none"}, "run_times": {"this_property": ["Our DFT code, r²SCAN single point with Bader charges (8 atoms, 432 k-points): 10 s on 4 vCPUs (AMD EPYC)."]}}